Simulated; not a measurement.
{"formula": "UCoGa", "space_group": "P-62m", "property": "optical response and colour of a metal", "method": {"name": "r²SCAN", "program": "dft", "known_error": "In our tests on 21 metals, its reflectance near 633 nm missed the measured one by 4 percentage points in the median, but by 19 to 28 in copper, TiN and AuAl₂, and in an earlier test by 38 in VN."}, "notes": ["The spectrum is that of independent particles, without local fields or spin–orbit coupling. The free electrons' damping isn't calculated, but taken as 0.1 eV. The transitions between bands are smeared by 0.1 eV, and their lifetimes, which would smooth peaks and dips, are left out.", "A reflectance is a flat surface's at normal incidence, and the colour is that of its mirror reflection in daylight. They and ε are means over polarisations. The film is free-standing and has that mean ε, and the sunlight is AM1.5G. The sphere is far smaller than the wavelength, and a value for a range is a mean over photon energy.", "These are the figures of the magnetic order that is given, and can change much with that order. The plasma energy and colour can be far off if the moments are false. Correlation, which makes the electrons of a narrow f band heavier, is left out, so the real plasma energies are probably lower. r²SCAN misplaces the f levels of uranium, so the transitions from or to them are unreliable.", "The lowest plasmon is taken as the first energy at which ε₁ rises through zero with an ε₂ under 2, or under 5 if that zero is sharp. The strongest peak of energy loss can lie far higher. Over 8 eV ε₁ often grazes zero, so the plasmon can be many eV wide, and another zero could have counted. Its energy hasn't been tested against measurement.", "The remaining notes are on the crystal's structure and ground state.", "A partly filled 5f shell has several states in r²SCAN, and a calculation can end in one that is up to 0.1 eV per atom above the lowest, with another gap and another ranking of the magnetic orders. In our tests, r²SCAN's volumes for metals with moments on uranium ran from 4% too small to 7% too large.", "DFT can miss strong correlation in the 5f bands of uranium, so the real states at the Fermi level may be quite different.", "r²SCAN can give a metal moments that are too large, or that the real one lacks, and can choose the wrong order."], "caution": "The crystal's structure or ground state is in some doubt; see the notes after the results.", "values": {"unscreened_plasma_energy_of_free_electrons_eV": 2.56, "least_unscreened_plasma_energy_over_polarisations_eV": 2.16, "polarisation_of_plasmon_and_onset": "along c", "lowest_plasmon_eV": 15.89, "interband_onset_eV": null, "reflectance_percent": {"450 nm": 55, "550 nm": 57, "633 nm": 59, "650 nm": 59}, "permittivity_at_633_nm": {"ε1": 1.1, "ε2": 30}, "interband_ε2": {"0.5 eV": 52, "0.75 eV": 40, "1 eV": 36, "1.25 eV": 41, "1.5 eV": 37, "2 eV": 29, "3 eV": 18, "5 eV": 10}, "colour_CIELAB": {"L*": 80, "a*": 1, "b*": 2, "C*": 2}, "sunlight_absorbed_by_an_opaque_piece_percent": 41, "daylight_through_a_10_nm_film_percent": 17, "width_of_hyperbolic_range_eV": 0.0, "absorption_of_a_small_sphere_in_water_um2_per_um3": {"400 to 700 nm": 11, "700 to 1350 nm": 3.3}, "mean_interband_ε2_from_800_to_2500_nm": 40}, "structure": {"cell": {"a": 6.631, "c": 3.931}, "sites": [["U", "3f", 0.4272, 0, 0], ["Co", "1a", 0, 0, 0], ["Co", "2d", "1/3", "2/3", 0.5], ["Ga", "3g", 0.7652, 0, 0.5]], "relaxed_in": "r²SCAN", "starting_structure": "a calculated one from the Materials Project"}, "ground_state": {"method": "r²SCAN", "program": "dft", "energy_above_hull_meV_per_atom": 0, "magnetic_order": "ferrimagnetic"}, "notes_on_the_results": {"notes": ["The free electrons' plasma energy is 2.56 eV (2.2 across c and 3.2 along c). The plasmon is given for light polarised along c, where the crystal conducts best. That polarisation's ε₁ first rises through zero at 0.46 eV, but with an ε₂ of 56 that is too damped to count as a plasmon. The lowest zero that is sharp, or has little loss, is the plasmon at 15.89 eV.", "For light polarised along c, the ε₂ of the transitions between bands is already over 1 at 0.3 eV, the lowest energy that is looked at, so no onset is given. A clear window, in which it stays under 1 just above the plasmon, is looked for only where the plasmon lies under 5 eV.", "The absorption of a small sphere of it in water has no strong, clear peak between 0.5 and 5 eV, but rises to 51 μm² per μm³ by 5 eV. The sphere's plasmon needs ε₁ near −3.5 and a small ε₂.", "From 2.00 eV to 2.67 eV, ε₁ is negative for one polarisation and positive for another, and that is the widest of several such stretches. But to count as hyperbolic it has to be larger in size than ε₂ in both, and no such range is 0.05 eV wide. Within that stretch it comes nearest at 2.40 eV, where ε is 3.0 + 23i across c and −3.3 + 22i along c.", "The remaining notes are on the crystal's structure and ground state.", "The ground state's moments on uranium are the spins alone, without the orbital moments that spin–orbit coupling brings. The real moments on uranium, and their order, may be quite different, and in many such metals they vanish."]}, "run_times": {"this_property": ["r²SCAN single point with independent-particle optics (9 atoms, 832 k-points, 96 empty bands, spin-polarised): 86 min on 4 vCPUs (AMD EPYC)."]}}